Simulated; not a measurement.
{"formula": "CaCuGe", "space_group": "P6_3/mmc", "property": "orbital make-up of the electronic states", "method": {"name": "r²SCAN, with Löwdin's projections of the states", "program": "our DFT code", "known_error": "In our tests on 61 crystals, our DFT code and VASP agreed within 0.05 eV on a centre and 1 point on a share nine times in ten, but another choice of orbitals often changes a share by 10 to 60% of itself, and typically moves a centre by 0.1 eV, or by 0.3 for an early metal's d and 0.7 for a metal's p."}, "notes": ["Our DFT code projects the states on free atoms' orbitals, made orthogonal by Löwdin's method, and our own script averages over energy, so counts and shares are approximate.", "A shell's centre is the mean energy of the middle 80% of its filled states, over all its element's atoms, and its marks are the means around their 10% and 90% points. Its count includes its share of the bonds, so a formally empty shell has one too.", "Energies are from the Fermi level, and states are counted down to −12 eV, or −17 for Ge 4s and Ge 4p. A shell may have gaps between its marks, so its centre is a mean and needn't be a level. Weight in a distant band can pull a mark far out, and the centre too.", "Densities of states are of both spins, and are converged to about 5%, except beside narrow peaks and in dips. Those at the Fermi level are averaged over about 0.1 eV, so beside a steep edge they take in its tail.", "The rest of the states lies in shells that aren't named, such as most elements' outer s, or in no orbital, as between the atoms. Most metals' empty p shells aren't projected on, so their neighbours' counts and shares take in part of that weight.", "The empty d shell of Ca is projected on for the shares, and not for the counts.", "The d shell of Ca is wide enough to take in part of the neighbours' states, so its weight at the Fermi level can be too high."], "caution": "The crystal's structure or ground state is in some doubt; see the notes after the results.", "structure": {"cell": {"a": 4.14, "c": 8.307}, "sites": [["Ca", "2a", 0, 0, 0], ["Cu", "2c", "1/3", "2/3", 0.25], ["Ge", "2d", "1/3", "2/3", 0.75]], "relaxed_in": "r²SCAN", "starting_structure": "a calculated one from the Alexandria database"}, "values": {"filled_shells": {"Cu 3d": {"electrons_per_atom": 9.7, "centre_eV": -3.04, "lower_mark_eV": -3.7, "upper_mark_eV": -2.3}, "Ge 4s": {"electrons_per_atom": 1.6, "centre_eV": -8.32, "lower_mark_eV": -9.3, "upper_mark_eV": -3.9}, "Ge 4p": {"electrons_per_atom": 3.8, "centre_eV": -2.01, "lower_mark_eV": -4.3, "upper_mark_eV": -0.3}}, "states_at_the_fermi_level_per_eV_per_atom": 0.49, "mean_states_per_eV_per_atom_in_ranges_from_the_fermi_level": {"−1.5 to 0 eV": 0.61, "−0.3 to 0 eV": 0.64, "0 to 0.3 eV": 0.56, "0 to 1.5 eV": 0.29}, "shares_at_the_fermi_level_percent": {"Ge 4p": 59, "Ca 3d": 20, "Cu 3d": 12, "Ge 4s": 1, "the rest": 8}, "states_at_the_fermi_level_per_eV_per_atom_of_its_element": {"Ca 3d": 0.3, "Cu 3d": 0.18, "Ge 4s": 0.016, "Ge 4p": 0.86}}, "ground_state": {"method": "r²SCAN", "program": "our DFT code", "energy_above_hull_meV_per_atom": 28, "magnetic_order": "ferromagnetic"}, "notes_on_the_results": {"notes": ["Within 1.5 eV of the Fermi level the density of states, per eV and atom and averaged over about 0.1 eV, is highest (0.86) at −0.30 eV. It stays above half of that from −1.68 to +0.28 eV, which reaches beyond those 1.5 eV. Within 1.5 eV of the Fermi level it is lowest (0.12) at +1.05 eV.", "The remaining notes are on the crystal's structure and ground state.", "The crystal lies 28 meV per atom above another structure of this formula, one from the Materials Project in space group Pnma.", "DFT often gives a metal weak moments that the real one lacks, so this one's may not be real."]}, "run_times": {"this_property": ["Our DFT code, r²SCAN single point with density of states, 4 runs (6 atoms, 2,592-point k-mesh for the density of states, spin-polarised): from 27 s (500 k-points) to 46 s (1,575 k-points) on 16 vCPUs (Intel Xeon), summing to 2.4 min.", "Of these, the runs added for the analysis of the shells (methods run: r²SCAN) used 19 vCPU-minutes.", "Of these, the runs added for the analysis of the Fermi level (methods run: r²SCAN) used 19 vCPU-minutes.", "A calculation may also rest on runs that weren't added for it."]}}